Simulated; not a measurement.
{"formula": "Na2Zn3(SeO3)4", "space_group": "C2/c", "property": "Bader charges", "method": {"name": "r²SCAN, with Bader's analysis of the density", "program": "our DFT code", "known_error": "In our tests on over 100 crystals, our DFT code's and VASP's mean charges of an element differed by 0.01 e in the median, and by about 0.3 e at most, in perchlorates, where our DFT code's match a calculation with all the electrons."}, "notes": ["A Bader charge is not an oxidation state: in a salt it's usually smaller, and in an alloy it also counts how the atoms share the space.", "Our own script averages the atoms' charges, and gives any maximum of the density on a bond between two like atoms of a non-metal or metalloid to those atoms.", "The remaining notes are on the crystal's structure and ground state.", "The gap in r²SCAN is typically 20 to 30% too narrow, by our tests."], "values": {"mean_charges_e": {"Na": 0.9, "Zn": 1.38, "Se": 2.05, "O": -1.18}, "mean_basin_volumes_Å3": {"Na": 8.9, "Zn": 10.3, "Se": 15.7, "O": 15.6}}, "structure": {"cell": {"a": 12.209, "b": 6.704, "c": 14.573, "beta": 90.2}, "sites": [["Na", "8f", 0.1266, 0.1345, 0.465], ["Zn", "4e", 0, 0.2315, 0.25], ["Zn", "8f", 0.0075, 0.3122, 0.868], ["Se", "8f", 0.1403, 0.33, 0.0682], ["Se", "8f", 0.1813, 0.1014, 0.7313], ["O", "8f", 0.0301, 0.4009, 0.14], ["O", "8f", 0.0679, 0.2107, 0.9845], ["O", "8f", 0.0982, 0.0879, 0.6368], ["O", "8f", 0.1274, 0.3088, 0.7808], ["O", "8f", 0.1283, 0.0892, 0.2964], ["O", "8f", 0.1752, 0.4515, 0.524]], "relaxed_in": "r²SCAN", "starting_structure": "a measured one from the Crystallography Open Database"}, "ground_state": {"method": "r²SCAN", "program": "our DFT code", "energy_above_hull_meV_per_atom": 0, "magnetic_order": "none"}, "run_times": {"this_property": ["Our DFT code, r²SCAN single point with Bader charges (42 atoms, 72 k-points): 37 s on 16 vCPUs (AMD EPYC)."]}}